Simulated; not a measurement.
{"formula": "Bi2Ti4O11", "space_group": "C2/c", "property": "band gap under pressure", "method": {"name": "r²SCAN, from cells of slightly less and more volume with the shape and atoms relaxed, at 0 K", "program": "dft", "known_error": "In our tests of r²SCAN on nine mostly stiff crystals without moments, the gap's dE/d ln V was on average 1.0 eV from the measured one and its dE/dP 7 meV per GPa, though a soft crystal's error per GPa can be many times that."}, "notes": ["The slopes leave out spin–orbit coupling, which can change them."], "caution": "Some of these results are doubtful; see the notes after them.", "structure": {"cell": {"a": 14.673, "b": 3.805, "c": 15, "beta": 93.01}, "sites": [["Bi", "8f", 0.1788, 0.1717, 0.3197], ["Ti", "8f", 0.0522, 0.2508, 0.6403], ["Ti", "8f", 0.1464, 0.26, 0.0171], ["O", "4e", 0, 0.7718, 0.25], ["O", "8f", 0.054, 0.2496, 0.9254], ["O", "8f", 0.0786, 0.2519, 0.1285], ["O", "8f", 0.1376, 0.2469, 0.5345], ["O", "8f", 0.1839, 0.259, 0.7228], ["O", "8f", 0.2308, 0.2335, 0.9171]], "relaxed_in": "r²SCAN", "starting_structure": "a measured one from the Crystallography Open Database"}, "values": {"gap_slope_with_pressure_meV_per_GPa": -1.8, "gap_slope_with_log_volume_eV": 0.22, "least_direct_gap_slope_with_log_volume_eV": -1.13, "hydrostatic_bulk_modulus_GPa": 123}, "ground_state": {"method": "r²SCAN", "program": "dft", "energy_above_hull_meV_per_atom": 0, "band_gap_eV": 2.56, "band_gap_with_spin_orbit_eV": 2.55, "magnetic_order": "none"}, "notes_on_the_results": {"notes": ["With 2% less and more volume (steps of 0.02 in ln V), and the shape and atoms relaxed, the pressure changes by +2.57 and −2.37 GPa, which is a bulk modulus of 123 GPa. Each 1% of volume changes a by 0.35%, b by 0.23% and c by 0.41%, and the angles too.", "The r²SCAN gap changes by −4 meV when squeezed and by +5 meV when stretched, so dE/d ln V is 0.22 eV and dE/dP is −1.8 meV per GPa.", "The least direct gap changes by +24 meV when squeezed and by −21 meV when stretched, so its dE/d ln V is −1.13 eV and its dE/dP is 9.1 meV per GPa.", "A slope of under 1 eV in the volume is within the method's error, so even its sign is unsure.", "The remaining notes are on the crystal's structure and ground state.", "Without spin–orbit coupling, a wide gap in r²SCAN of an oxide of Bi is typically within about 10% of the measured edge of absorption."]}, "run_times": {"this_property": ["r²SCAN relaxation in a fixed cell, 9 runs (34 atoms, 96 k-points): from 37 s (4 steps) to 76 s (7 steps) on 16 vCPUs (AMD EPYC), summing to 8.7 min.", "r²SCAN single point with band energies, 3 runs (34 atoms, 24 k-points): from 12 s (bands at 31 k-points) to 14 s (bands at 38 k-points) on 16 vCPUs (AMD EPYC), summing to 40 s.", "Together these used 2.5 vCPU-hours."]}}